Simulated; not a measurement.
{"formula": "Mo2Te3S", "space_group": "P3m1", "property": "electric field gradients and quadrupole couplings", "method": {"name": "r²SCAN+rVV10", "program": "dft", "known_error": "In our tests on 74 crystals, 83 quadrupole couplings of various elements lay typically 10% from the measured ones, and within 25% four times in five, though small ones can be far off."}, "notes": ["The gradients are for atoms at rest. Vzz is the tensor's principal value of largest size. A coupling is the size of eQVzz/h, for the isotope's tabulated quadrupole moment Q (Stone, IAEA, INDC(NDS)-0833, 2021). A site's number counts its element's sites in the structure's order.", "Spin–orbit coupling is left out, which can move the gradients at and beside Te. In our tests it moved some heavy elements' by next to nothing, and Bi's in Bi₂Se₃ by over half."], "caution": "The crystal's structure or ground state is in some doubt; see the notes after the results.", "structure": {"cell": {"a": 3.444, "c": 13.727}, "sites": [["Mo", "1a", 0, 0, 0], ["Mo", "1b", "1/3", "2/3", 0.4751], ["Te", "1a", 0, 0, 0.3413], ["Te", "1a", 0, 0, 0.6083], ["Te", "1b", "1/3", "2/3", 0.8647], ["S", "1b", "1/3", "2/3", 0.1049]], "relaxed_in": "r²SCAN+rVV10", "starting_structure": "a calculated one from the Open Quantum Materials Database"}, "values": {"sites": {"Mo1": {"Vzz_1e21_V_per_m2": -7.11, "asymmetry": 0.0, "isotope": "95Mo", "quadrupole_coupling_size_MHz": 3.78, "highest_NQR_line_MHz": 1.13}, "Mo2": {"Vzz_1e21_V_per_m2": -5.18, "asymmetry": 0.0, "isotope": "95Mo", "quadrupole_coupling_size_MHz": 2.76, "highest_NQR_line_MHz": 0.827}, "Te1": {"Vzz_1e21_V_per_m2": -20.6, "asymmetry": 0.0}, "Te2": {"Vzz_1e21_V_per_m2": -18.3, "asymmetry": 0.0}, "Te3": {"Vzz_1e21_V_per_m2": -22.7, "asymmetry": 0.0}, "S": {"Vzz_1e21_V_per_m2": -5.09, "asymmetry": 0.0, "Vzz_axis": "along c", "isotope": "33S", "quadrupole_coupling_size_MHz": 8.55, "highest_NQR_line_MHz": 4.27}}}, "ground_state": {"method": "r²SCAN+rVV10", "program": "dft", "energy_above_hull_meV_per_atom": 52, "magnetic_order": "none"}, "notes_on_the_results": {"notes": ["By Löwdin's projections, S's p orbital along the axis of Vzz holds 1.56 electrons, and the two across it 1.42 each on average. These counts move charge from anions to cations, so they compare only between sites with like neighbours, and to about 0.03 electron. In our tests an imbalance of under 0.2 electron followed the gradient poorly.", "The remaining notes are on the crystal's structure and ground state.", "In r²SCAN+rVV10, a gap as narrow as this crystal's is often half the real one, or less."]}, "run_times": {"this_property": ["r²SCAN+rVV10 single point with electric field gradients (6 atoms, 288 k-points): 11 s on 4 vCPUs (AMD EPYC).", "r²SCAN+rVV10 single point (6 atoms, 288 k-points): 20 s on 4 vCPUs (Intel Xeon).", "Together these used 2.1 vCPU-minutes."]}}